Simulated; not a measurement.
{"formula": "Ca3Ag2F8", "space_group": "P2/m", "property": "electric field gradients and quadrupole couplings", "method": {"name": "r²SCAN", "program": "dft", "known_error": "In our tests on 74 crystals, 83 quadrupole couplings of various elements lay typically 10% from the measured ones, and within 25% four times in five, though small ones can be far off."}, "notes": ["The gradients are for atoms at rest. Vzz is the tensor's principal value of largest size. A coupling is the size of eQVzz/h, for the isotope's tabulated quadrupole moment Q (Stone, IAEA, INDC(NDS)-0833, 2021). A site's number counts its element's sites in the structure's order.", "The remaining notes are on the crystal's structure and ground state.", "r²SCAN puts Cu's and Ag's filled d levels too high, so such a compound's gap is typically 1 to 2 eV too narrow, and can close."], "caution": "Some of these results are doubtful; see the notes after them.", "values": {"sites": {"Ag": {"Vzz_1e21_V_per_m2": -8.46, "asymmetry": 0.65}, "Ca1": {"Vzz_1e21_V_per_m2": 5.18, "asymmetry": 0.27, "Vzz_axis": "at 67° to its shortest bond (to F)", "isotope": "43Ca", "quadrupole_coupling_size_MHz": 5.11, "highest_NQR_line_MHz": 1.09}, "Ca2": {"Vzz_1e21_V_per_m2": 0.92, "asymmetry": 0.97, "Vzz_axis": "along a", "isotope": "43Ca", "quadrupole_coupling_size_MHz": 0.911, "highest_NQR_line_MHz": 0.176}, "F1": {"Vzz_1e21_V_per_m2": 5.96, "asymmetry": 0.41}, "F2": {"Vzz_1e21_V_per_m2": 1.17, "asymmetry": 0.43}, "F3": {"Vzz_1e21_V_per_m2": -1.46, "asymmetry": 0.0}, "F4": {"Vzz_1e21_V_per_m2": -2.05, "asymmetry": 0.02}}}, "structure": {"cell": {"a": 6.743, "b": 3.617, "c": 11.989, "beta": 126.42}, "sites": [["Ag", "2m", 0.2427, 0, 0.6221], ["Ca", "1a", 0, 0, 0], ["Ca", "2n", 0.2108, 0.5, 0.3151], ["F", "2m", 0.0171, 0, 0.3229], ["F", "2m", 0.313, 0, 0.2316], ["F", "2n", 0.0833, 0.5, 0.9201], ["F", "2n", 0.3637, 0.5, 0.5464]], "relaxed_in": "r²SCAN", "starting_structure": "a calculated one from the Alexandria database"}, "ground_state": {"method": "r²SCAN", "program": "dft", "energy_above_hull_meV_per_atom": 106, "magnetic_order": "none"}, "notes_on_the_results": {"notes": ["Where the asymmetry is near 1, Vzz's sign and axis say little.", "The remaining notes are on the crystal's structure and ground state.", "The crystal's relaxation moved far from the starting structure."]}, "run_times": {"this_property": ["r²SCAN single point with electric field gradients (13 atoms, 168 k-points): 18 s on 4 vCPUs (AMD EPYC)."]}}